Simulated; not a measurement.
{"formula": "Ba2NdNbO6", "space_group": "Fm-3m", "property": "Seebeck coefficient against doping and temperature", "of": {"carriers": "holes"}, "method": {"name": "Boltzmann equation at a constant relaxation time, on r²SCAN's bands with spin–orbit coupling", "program": "VASP 6.6.1 and BoltzTraP2 26.3.1", "known_error": "In our only tests with gaps over 1 eV in r²SCAN, on three oxides and TiCoSb, whose gaps reach 2.2 eV, it fell short of all 14 measured coefficients, typically by a third."}, "notes": ["The bands are VASP's, with its own PAW files, since our DFT code can't give spin–orbit coupling with the PAW files that we made to hold 4f in the core. So their gap without the coupling can differ from the ground state's.", "BoltzTraP2 interpolated the bands from 130 k-points that symmetry leaves distinct, and misses further points near the edges by about 1 meV.", "Each mass is that of one parabolic band with as many holes and the same conductivity or Seebeck coefficient.", "While one sign of carrier conducts, the coefficient depends on how the relaxation time changes with energy, and not on its length. The second set of values has scattering in proportion to the density of states, which in doped crystals missed measurements by more, nearly always falling short, and sometimes had the wrong sign.", "Doping only moves the Fermi level in the static crystal's bands, which is crude at 10²¹ per cm³. Phonon drag and polarons are left out, and whether the crystal can be so doped or so heated isn't calculated.", "The remaining notes are on the crystal's structure and ground state.", "A real form can lie above another if it is made at high pressure or temperature. DFT can also misrank two forms, as r²SCAN puts rutile above anatase, and hcp Co above bcc.", "Nd is calculated as trivalent, with its 4f electrons held in the core, so their moment and levels are left out. Its PAW file is pslibrary's, regenerated with an added f projector that was set by agreement with VASP.", "The gap in r²SCAN is usually too narrow, but the 4f levels that are left out, above all Pr's and Tb's, can really lie inside a wide gap, and make the real one narrower still."], "caution": "Some of these results are doubtful; see the notes after them.", "structure": {"cell": {"a": 8.631}, "sites": [["Ba", "8c", 0.25, 0.25, 0.25], ["Nd", "4a", 0, 0, 0], ["Nb", "4b", 0.5, 0.5, 0.5], ["O", "24e", 0.2691, 0, 0]], "relaxed_in": "r²SCAN", "starting_structure": "a calculated one from the Materials Project"}, "values": {"net_doping_per_cm3": [1e+18, 1e+19, 1e+20, 1e+21], "seebeck_coefficient_microvolt_per_K": {"300 K": [762, 564, 367, 181], "600 K": [849, 651, 453, 258], "900 K": [892, 694, 496, 299]}, "seebeck_coefficient_with_scattering_by_density_of_states_microvolt_per_K": {"300 K": [697, 499, 306, 145], "600 K": [805, 606, 409, 219], "900 K": [855, 656, 458, 264]}, "conductivity_over_relaxation_time_1e18_per_ohm_m_s": {"300 K": [0.011, 0.11, 1.1, 11], "600 K": [0.011, 0.11, 1.1, 11], "900 K": [0.011, 0.11, 1.1, 10]}, "fermi_level_below_the_valence_band_top_eV": {"300 K": [-0.16, -0.1, -0.04, 0.04], "600 K": [-0.38, -0.26, -0.14, -0.01], "900 K": [-0.62, -0.44, -0.26, -0.07]}, "conductivity_mass_in_electron_masses": {"300 K": [2.5, 2.5, 2.5, 2.6], "600 K": [2.6, 2.6, 2.6, 2.6], "900 K": [2.7, 2.7, 2.7, 2.7]}, "seebeck_mass_in_electron_masses": {"300 K": [8.0, 8.0, 8.1, 8.1], "600 K": [7.8, 7.9, 7.9, 7.8], "900 K": [7.3, 7.3, 7.3, 7.3]}, "highest_power_factor_over_relaxation_time_1e10_W_per_m_K2_s": {"300 K": 36, "600 K": 72, "900 K": 94}, "doping_at_that_power_factor_per_cm3": {"300 K": 1e+21, "600 K": 1e+21, "900 K": 1e+21}, "seebeck_coefficient_at_that_power_factor_microvolt_per_K": {"300 K": 181, "600 K": 258, "900 K": 299}, "gap_of_these_bands_eV": 3.46}, "ground_state": {"method": "r²SCAN", "program": "our DFT code", "energy_above_hull_meV_per_atom": 17, "magnetic_order_without_4f_moments": "none"}, "notes_on_the_results": {"notes": ["The bands have a gap of 3.46 eV, against a gap of 3.49 eV without spin–orbit coupling. The 4f electrons of Nd are held in the core. That leaves out their moments, which would scatter the carriers, and their levels, which may lie in the gap and trap them.", "Within 0.3 eV of their top, the valence bands have maxima at Γ (one valley, shared by 2 bands), at Γ (one valley, 0.02 eV lower), at Γ (one valley, shared by 2 bands, 0.12 eV lower) and at X (3 valleys, 0.29 eV lower). Valleys with a barrier of under 15 meV between them count as one.", "The highest power factor is sought among the dopings of 10¹⁷ to 10²¹ per cm³ that give the coefficient the carriers' own sign, and leave the Fermi level within 0.5 eV of the gap. At 300, 600 and 900 K it is still rising at one of those limits.", "The remaining notes are on the crystal's structure and ground state.", "The crystal lies 17 meV per atom above another structure of this formula, a measured one (COD 1528499) in space group C2/m."]}, "run_times": {"this_property": ["VASP, r²SCAN single point, 2 runs (10 atoms): 65 s (3×3×3 k-mesh, light settings) and 1.7 min (5×5×5 k-mesh) on 4 vCPUs (AMD EPYC).", "VASP, r²SCAN single point with band energies (10 atoms, 4×4×4 k-mesh, bands at 41 k-points): 4.7 min on 4 vCPUs (AMD EPYC).", "VASP, r²SCAN+SOC single point with band energies, 3 runs (10 atoms, 4×4×4 k-mesh): from 5.4 min (bands at 16 k-points) to 14 min (bands at 77 k-points) on 16 vCPUs (AMD EPYC), summing to 32 min.", "BoltzTraP2, band interpolation and Boltzmann transport (10 atoms, 12 bands, 130 irreducible k-points): 8 s on 4 vCPUs (AMD EPYC).", "BoltzTraP2, band interpolation and search for valleys (10 atoms, 12 bands, 130 irreducible k-points): 4 s on 4 vCPUs (AMD EPYC).", "Together these used 9.1 vCPU-hours."]}}